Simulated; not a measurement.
{"formula": "CrHfNbO6", "space_group": "P4_2nm", "property": "relaxed structure and formation energy", "method": {"name": "r²SCAN+U (U = 1 eV on Cr)", "program": "dft", "known_error": "On oxides and halides with a U in our tests, it missed measured formation enthalpies by 0.03 eV per atom and volumes by 1% on average. Its competing phases and elements may have used any of our builds. Put on one zero, their energies agreed within 0.13 meV per atom in nine of ten, but about one magnetic run in fifty ended in another state."}, "notes": ["A learned potential took the relaxation's first steps, and DFT finished it. No distortion of lower symmetry was looked for, except any that an order of spins or orbitals brings, so the crystal may be unstable against one.", "The values with spin–orbit coupling rest on a further run, with no atom moved and the spins started along c. All the others leave it out.", "The hull is built from a list of measured and predicted phases of these elements, in the same method. Most of those were relaxed by a learned potential and then loosely by DFT, which in a few left the potential's cell as it was.", "The energies of the metals with a U, and of O₂, F₂ and Cl₂, each have a shift that is fitted to measured formation enthalpies.", "A label such as O1 counts that element's sites, in the structure's order.", "Our list of phases has no other structure of this formula, so none was compared.", "Its gap is called direct or indirect in the zone of the magnetic cell, which is twice as large as the crystal's primitive cell and folds its bands.", "In our tests on oxides, the gap in r²SCAN with a U missed measured ones by 0.5 eV on average, and was about as often too wide as too narrow.", "r²SCAN+U can choose the wrong magnetic order, or give one to a crystal that really has none."], "values": {"formation_energy_eV_per_atom": -3.106, "energy_above_hull_meV_per_atom": 31, "band_gap_eV": 2.36, "gap_is_direct": false, "least_direct_gap_eV": 2.51, "density_g_per_cm3": 6.77, "volume_Å3_per_atom": 11.44, "magnetic_order": "antiferromagnetic", "kind_of_order_is_decided_in_this_method": true, "net_moment_μB_per_formula_unit": 0.0, "formation_energy_with_spin_orbit_eV_per_atom": -3.104, "band_gap_with_spin_orbit_eV": 2.36, "dimensions_of_bonding": 3, "is_polar": true, "nearest_neighbours_Å": {"Nb–O": 1.97, "Cr–O": 1.99, "Hf–O": 2.05}, "neighbours": {"Cr": "6 O (2 at 1.99, 2 at 2.00 and 2 at 2.01 Å) [CrO₆ octahedron, angles 78 to 99°]", "Hf": "6 O (2 at 2.05, 2 at 2.07 and 2 at 2.11 Å) [HfO₆ octahedron, angles 78 to 101°]", "Nb": "6 O (2 at 1.97 and 4 at 2.00 Å) [NbO₆ octahedron, angles 78 to 99°]", "O1": "1 Cr at 1.99 Å, 1 Nb at 2.00 Å and 1 Hf at 2.07 Å", "O2": "1 Nb at 1.97 Å, 1 Cr at 2.01 Å and 1 Hf at 2.11 Å", "O3": "1 Nb at 2.00 Å, 1 Cr at 2.00 Å and 1 Hf at 2.05 Å"}, "shortest_distances_of_other_pairs_Å": {"Cr–Hf": 3.06, "Cr–Nb": 3.1, "Hf–Nb": 3.1}, "lowest_mixture_of_other_formulas": [{"formula": "CrNbO4", "space_group": "C2/m", "share_of_atoms": 0.667, "formation_energy_eV_per_atom": -2.755, "structure_is_from": "Alexandria"}, {"formula": "HfO2", "space_group": "P2_1/c", "share_of_atoms": 0.333, "formation_energy_eV_per_atom": -3.9, "structure_is_from": "the Materials Project"}], "energy_above_that_mixture_meV_per_atom": 31}, "structure": {"cell": {"a": 4.714, "c": 9.263}, "sites": [["Cr", "2a", 0, 0, 0], ["Hf", "2a", 0, 0, 0.3306], ["Nb", "2a", 0, 0, 0.6657], ["O", "4c", 0.1889, 0.1889, 0.8331], ["O", "4c", 0.1985, 0.1985, 0.5079], ["O", "4c", 0.1997, 0.1997, 0.1618]], "relaxed_in": "r²SCAN+U (U = 1 eV on Cr)", "before_relaxation": {"source": "a calculated one from the Alexandria database", "space_group": "P4_2nm", "cell": {"a": 4.776, "c": 9.362}, "sites": [["Cr", "2a", 0, 0, 0], ["Hf", "2a", 0, 0, 0.3307], ["Nb", "2a", 0, 0, 0.6659], ["O", "4c", 0.1908, 0.1908, 0.8326], ["O", "4c", 0.1972, 0.1972, 0.5063], ["O", "4c", 0.1986, 0.1986, 0.1637]]}}, "notes_on_the_results": {"notes": ["Through its 6 O, Cr shares edges with 1 Hf and 1 Nb, and corners with 4 Hf and 4 Nb. Through its 6 O, Hf shares edges with 1 Cr and 1 Nb, and corners with 4 Cr and 4 Nb. Through its 6 O, Nb shares edges with 1 Cr and 1 Hf, and corners with 4 Cr and 4 Hf.", "The formation energy is relative to Cr's fitted energy, hcp Hf, bcc Nb and O₂'s fitted energy.", "Occupations of the d shells' natural orbitals, out of 1 for each spin, with U = 1 eV on Cr: Cr, majority 0.98 × 2, 0.97, 0.30, 0.28 and minority 0.24, 0.22, 0.09, 0.08 × 2."]}, "run_times": {"relaxation_and_ground_state": ["The learned potential PET-OMat, first guess at the structure, which DFT may not use (18 atoms): 10 s on 4 vCPUs (AMD EPYC).", "r²SCAN+U single point, 8 runs: from 12 s (18 atoms, 75 k-points, light settings) to 42 s (18 atoms, 192 k-points, spin-polarised) on 4 vCPUs (AMD EPYC), summing to 3.6 min.", "r²SCAN+U single point, 5 runs (spin-polarised): from 21 s (36 atoms, 32 k-points, light settings) to 55 s (36 atoms, 96 k-points) on 16 vCPUs (AMD EPYC), summing to 2.5 min.", "r²SCAN+U relaxation (18 atoms, 75 k-points, spin-polarised, 6 steps): 19 s on 16 vCPUs (AMD EPYC).", "r²SCAN+U single point with band energies, 4 runs (36 atoms, spin-polarised): from 47 s (24 k-points, bands at 16 k-points) to 2.2 min (96 k-points, bands at 71 k-points) on 16 vCPUs (AMD EPYC), summing to 5.5 min.", "r²SCAN+U+SOC single point with band energies (36 atoms, 24 k-points, bands at 16 k-points): 9.1 min on 16 vCPUs (Intel Xeon).", "Together these used 4.9 vCPU-hours."]}}